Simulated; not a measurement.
{"formula": "FeCr2Te4", "space_group": "C2/m", "property": "magnetic moments under pressure", "method": {"name": "r²SCAN, from cells of slightly less and more volume with the shape and atoms relaxed, at 0 K", "program": "dft", "known_error": "In our tests of r²SCAN on three strongly magnetic metals, the net moment's fall with pressure was within 12% of the measured one in two of them, but three times too small in YFe₂, and in 29 crystals whose d ln m/d ln V was 1 or more, another meta-GGA found no magnetic order in half, and typically differed by a factor of two in the rest."}, "notes": ["The values leave out spin–orbit coupling.", "The remaining notes are on the crystal's structure and ground state.", "r²SCAN can give a metal moments that are too large, or that the real one lacks, and can choose the wrong order."], "caution": "Some of these results are doubtful; see the notes after them.", "structure": {"cell": {"a": 13.922, "b": 4.091, "c": 6.976, "beta": 120.53}, "sites": [["Fe", "2a", 0, 0, 0], ["Cr", "4i", 0.2518, 0, 0.2612], ["Te", "4i", 0.1256, 0, 0.4597], ["Te", "4i", 0.3718, 0, 0.0379]], "relaxed_in": "r²SCAN", "starting_structure": "a calculated one from the Materials Cloud three-dimensional crystals database, as copied in the data set Massive Atomic Diversity"}, "values": {"log_moment_slope_with_log_volume": 0.58, "hydrostatic_bulk_modulus_GPa": 44.0}, "ground_state": {"method": "r²SCAN", "program": "dft", "energy_above_hull_meV_per_atom": 52, "magnetic_order": "ferromagnetic"}, "notes_on_the_results": {"notes": ["With 2% less and more volume (steps of 0.02 in ln V), and the shape and atoms relaxed, in the same magnetic order, the pressure changes by +0.90 and −0.87 GPa, which is a bulk modulus of 44.0 GPa. Each 1% of volume changes a by 0.50%, b by 0.21% and c by 0.26%, and the angles too.", "The integral of the spin density's size, which is 1.62 μB per atom, changes by −1.20% when squeezed and by +1.13% when stretched, so d ln m/d ln V is 0.58. The net moment changes by −0.136 and +0.080 μB per formula unit.", "Its elastic constants give a hydrostatic bulk modulus of 46.6 GPa instead, so the modulus and any slopes are rough."]}, "run_times": {"this_property": ["r²SCAN relaxation in a fixed cell, 9 runs (7 atoms, 560 k-points, spin-polarised): from 30 s (3 steps) to 51 s (4 steps) on 16 vCPUs (AMD EPYC), summing to 5.9 min."]}}